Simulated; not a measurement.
{"what": "The passage of one K atom through monolayer 1H-WSe₂ with two neighbouring Se vacancies in the upper face.", "series": ["Metals through monolayer 1H-WSe₂ with two neighbouring Se vacancies in the upper face (the metal changes)", "K through openings in monolayer 1H-WSe₂ (the opening changes)"], "method": "Plane-wave PAW DFT in our DFT code, with a smooth cutoff about 450 eV, Gaussian smearing of 0.01 eV, a dipole correction and a search for lower electronic states at each minimum and top. Structures, and every value that names no other method, are from r²SCAN+rVV10 on Γ alone, at its own lattice constant. The values of HSE06+rVV10, rev-vdW-DF2, RPBE are single points at those structures, and not their own minima or saddles. HSE06's rVV10 has our DFT code's own fitted damping. RPBE has no dispersion. Each value under energies includes the change that r²SCAN+rVV10 gave on a Γ-centred 3×3 k-mesh. The periodic cell is neutral, with one guest, and the sheet free-standing, with no substrate, metal film or field. Energies are static, with no zero-point or thermal terms, and with collinear spin and no spin–orbit coupling.", "search": "The learned potential PET-MAD-S 1.6 proposed the structures: it dropped the atom on up to ten spots of each face (or of one, where they're alike) and put it at 16 random places in the sheet, all within 2.3 Å of the defect's middle, and relaxed 14 ways through, of which 2 had their minima relaxed in DFT. The minima and tops given here were then relaxed in r²SCAN+rVV10, with every atom free and the cell fixed, the tops by a climbing elastic band. The atom was also dropped into the widest channel in r²SCAN+rVV10 itself. The path is the lowest over all those hops, which may be joined through copies by symmetry. Hops that looked far lower than the highest weren't climbed. No path was tried on which the atom stays behind in place of one of the sheet's, so a lower route may exist.", "lab_check": "The barriers are unchecked, as we found no measured one for a metal's passage through a known opening. Against related measurements, mostly on supported sheets or bulk crystals, r²SCAN+rVV10 missed two of our marks. Taking a top under the free atom's energy plus 0.3 eV as passable, it gave 4 of 5 reported outcomes (3 of them inferred with DFT's help), but not the only one that was blocked, Au at bilayer silica. For K on graphene it gave a binding 46% (0.46 eV) stronger, and a height just over 7% lower, than those on graphite, against marks of 25% and 7%. It met our marks on 6 bond lengths in graphene's holes (1.2% off on average; 4 are EXAFS fits of N-doped carbon powders) and on adatoms' sites and magnetism (5 of 6 right, but not Co's site).", "known_errors": "The search can miss a lower path or minimum. A second one, with other random starts and twice the effort, moved 5 of 58 random cases' barriers by over 0.1 eV: one down by 0.4 eV (53%), and four up by 8 to 14%. Another learned potential led DFT to a barrier over 0.1 eV lower in 2 of 27 (by 4 to 5%), and to such a deeper minimum in 1 of 28 (by 7% of its binding). Cells about twice as large moved 10 barriers by 0.05 eV on average (1.5% of their mean, but 45% of the smallest), and their binding energies by up to 7%, though the cases that depend most on the k-mesh weren't among them. In 4 cases VASP, on the same structures, differed by up to 0.02 eV in the barrier (at most 8%) and up to 0.13 eV in the binding energy (29% of that one).", "definitions": "A minimum counts if the guest has pulled none of the sheet's atoms from its place and lies within 3.1 Å of the defect's axis, or else only where no other was found. A landing is the lowest such one that an atom dropped from that side relaxed into, which can lie within the sheet, or at which the proposed paths stopped at over 2.2 Å from the middle on that side, if the way from there has the same top. A barrier is the path's top over that landing, so it leaves out the energy to get away again afterwards. The binding energy is the free atom's and the empty sheet's, less that of the deepest minimum that counts, which needn't lie on the path. A height is over the sheet's middle plane, as that lies about the atom. The solid metal is bcc K.", "empty_sheet": {"cell": "W27Se52", "unstrained_lattice_constant_A": 3.299, "faces_are_alike": false, "widest_straight_channel_radius_to_the_nuclei_A": 1.67, "cell_moment_muB": {"r²SCAN+rVV10": 0.0, "HSE06+rVV10": 0.0, "rev-vdW-DF2": 0.0, "RPBE": 0.0}, "highest_filled_and_lowest_empty_level_from_the_upper_vacuum_eV": {"r²SCAN+rVV10": [-5.39, -4.25], "HSE06+rVV10": [-5.62, -4.1]}, "about": "This is the lowest form that was found from starts near the plain cut. One whose atoms have hopped to other sites could be lower.", "largest_move_as_the_opening_relaxed_A": 0.35}, "free_atom_moment_muB": {"r²SCAN+rVV10": 1.0, "HSE06+rVV10": 1.0, "rev-vdW-DF2": 1.0, "RPBE": 1.0}, "energies": {"barrier_from_above_eV": {"r²SCAN+rVV10": 8.06, "HSE06+rVV10": 7.93, "rev-vdW-DF2": 7.83, "RPBE": 8.18}, "barrier_from_below_eV": {"r²SCAN+rVV10": 7.58, "HSE06+rVV10": 7.43, "rev-vdW-DF2": 7.35, "RPBE": 7.73}, "binding_energy_eV": {"r²SCAN+rVV10": 2.51, "HSE06+rVV10": 2.5, "rev-vdW-DF2": 2.15, "RPBE": 1.75}, "top_over_the_free_atom_eV": {"r²SCAN+rVV10": 5.55, "HSE06+rVV10": 5.43, "rev-vdW-DF2": 5.68, "RPBE": 6.43}, "deepest_minimum_over_the_solid_metal_eV": {"r²SCAN+rVV10": -1.59}, "top_over_the_solid_metal_eV": {"r²SCAN+rVV10": 6.47}, "deepest_minimum_over_an_adatom_on_the_perfect_sheet_eV": {"r²SCAN+rVV10": -1.3, "HSE06+rVV10": -1.35, "rev-vdW-DF2": -1.26, "RPBE": -1.29}, "top_over_an_adatom_on_the_perfect_sheet_eV": {"r²SCAN+rVV10": 6.77, "HSE06+rVV10": 6.57, "rev-vdW-DF2": 6.57, "RPBE": 6.89}}, "agreement": {"barrier_from_above": "The 4 functionals span 0.35 eV (4% of r²SCAN+rVV10's value), and agree on the sign.", "binding_energy": "The 4 functionals span 0.76 eV (30% of r²SCAN+rVV10's value), and agree on the sign.", "top_over_the_free_atom": "The 4 functionals span 1.00 eV (18% of r²SCAN+rVV10's value), and agree on the sign."}, "rates": {"about": "log₁₀ of the passages a second of an atom at the upper landing, by Arrhenius's law with an assumed, and not calculated, attempt frequency of 10¹³ per second. It leaves out getting away on the far side, and the atom's leaving by easier ways.", "at_100_C": {"r²SCAN+rVV10": -95.9, "HSE06+rVV10": -94.1, "rev-vdW-DF2": -92.8, "RPBE": -97.5, "spread_in_decades": 4.7}, "at_400_C": {"r²SCAN+rVV10": -47.3, "HSE06+rVV10": -46.4, "rev-vdW-DF2": -45.6, "RPBE": -48.2, "spread_in_decades": 2.6}}, "landing_from_above": {"height_A": 3.37, "nearest_neighbours_A": {"Se": [3.45, 3.45, 3.46, 3.46, 3.47], "W": [3.72, 3.75, 3.93]}, "guest_hirshfeld_moment_muB": 0.01, "guest_bader_charge_e": 0.87, "largest_move_of_a_sheet_atom_A": 0.09, "cell_moment_muB": {"r²SCAN+rVV10": 1.0, "HSE06+rVV10": 1.0, "rev-vdW-DF2": 1.0, "RPBE": 1.0}, "highest_filled_and_lowest_empty_level_from_the_upper_vacuum_eV": {"r²SCAN+rVV10": [-4.07, -3.6], "HSE06+rVV10": [-4.31, -3.46]}}, "landing_from_below": {"height_A": -4.23, "nearest_neighbours_A": {"Se": [3.19, 3.2, 3.2]}, "guest_hirshfeld_moment_muB": 0.0, "guest_bader_charge_e": 0.89, "largest_move_of_a_sheet_atom_A": 0.11, "cell_moment_muB": {"r²SCAN+rVV10": 1.0, "HSE06+rVV10": 1.0, "rev-vdW-DF2": 1.0, "RPBE": 1.0}, "highest_filled_and_lowest_empty_level_from_the_upper_vacuum_eV": {"r²SCAN+rVV10": [-4.66, -4.2], "HSE06+rVV10": [-4.89, -4.05]}}, "top_of_the_path": {"height_A": -1.18, "nearest_neighbours_A": {"Se": [2.63, 2.8, 2.83, 3.41], "W": [2.72, 3.06, 3.09, 3.67, 3.72]}, "guest_hirshfeld_moment_muB": 0.04, "guest_bader_charge_e": 0.65, "sheet_bonds_opened": ["Se–W from 2.52 to 5.35 Å"], "sheet_bonds_made": ["Se–W from 4.33 to 2.68 Å", "Se–W from 4.24 to 2.61 Å"], "largest_move_of_a_sheet_atom_A": 1.76, "cell_moment_muB": {"r²SCAN+rVV10": 1.0, "HSE06+rVV10": 1.0, "rev-vdW-DF2": 1.0, "RPBE": 1.0}, "highest_filled_and_lowest_empty_level_from_the_upper_vacuum_eV": {"r²SCAN+rVV10": [-4.79, -4.34], "HSE06+rVV10": [-5.09, -4.27]}, "energy_of_bending_the_sheet_alone_eV": 5.86}, "path": {"about": "From above to below, in r²SCAN+rVV10, without the finer mesh. Energies count from the landing from above, and the images' include the smearing's entropy.", "steps": [{"minimum_eV": 0.0, "height_A": 3.37, "nearest_neighbours_A": {"Se": [3.45, 3.45, 3.46, 3.46, 3.47], "W": [3.72, 3.75, 3.93]}}, {"hop": "climbed", "top_eV": 7.98, "images_height_A": [3.37, 2.78, 0.98, -1.18, -3.32, -4.12, -4.19, -4.27, -4.23], "images_eV": [0.0, 3.07, 5.9, 7.98, 5.12, 3.47, 0.54, 0.52, 0.48], "images_cell_moment_muB": [1.0, 1.0, 1.0, 1.0, 1.0, 1.0, 1.0, 1.0, 1.0]}, {"minimum_eV": 0.48, "height_A": -4.23, "nearest_neighbours_A": {"Se": [3.19, 3.2, 3.2]}}], "crosses_this_far_from_the_axis_A": 2.4, "higher_paths_tops_eV": [8.43]}, "structures": {"about": "Cartesian positions in Å, from r²SCAN+rVV10, of the guest and of 24 of the sheet's atoms about its way.", "cell": [[14.846, 8.572, 0.0], [-14.846, 8.572, 0.0], [0.0, 0.0, 17.0]], "empty": ["W 2.30 -0.55 -0.15", "W -5.74 2.38 0.02", "Se -3.97 1.44 1.63", "Se -4.11 1.45 -1.69", "W -0.72 -0.41 -0.25", "Se 0.80 -1.45 -1.93", "W -2.35 2.32 -0.11", "Se -0.86 1.42 -1.93", "W -4.12 5.22 0.02", "Se -2.41 4.18 1.62", "Se -2.49 4.28 -1.70", "W 0.68 2.27 -0.15", "Se 2.18 1.26 1.59", "Se 2.45 1.41 -1.73", "W -0.82 5.20 -0.03", "Se 0.75 4.13 1.60", "Se 0.83 4.26 -1.70", "W 4.04 2.34 0.04", "W -2.40 -3.26 -0.02", "Se -0.74 -4.16 1.63", "W 0.84 -3.19 -0.11", "W -4.03 -0.44 -0.02", "Se -2.20 -1.27 1.57", "Se -2.45 -1.41 -1.76"], "landing_from_above": ["K -0.89 1.52 3.17", "W 2.31 -0.60 -0.15", "W -5.75 2.39 0.02", "Se -3.98 1.46 1.62", "Se -4.14 1.44 -1.70", "W -0.63 -0.39 -0.26", "Se 0.82 -1.48 -1.95", "W -2.39 2.39 -0.15", "Se -0.89 1.44 -1.93", "W -4.12 5.24 0.01", "Se -2.43 4.22 1.62", "Se -2.51 4.33 -1.73", "W 0.65 2.25 -0.14", "Se 2.16 1.22 1.60", "Se 2.44 1.40 -1.71", "W -0.84 5.22 -0.04", "Se 0.74 4.13 1.60", "Se 0.83 4.26 -1.69", "W 4.03 2.33 0.05", "W -2.39 -3.27 -0.02", "Se -0.72 -4.16 1.62", "W 0.87 -3.22 -0.13", "W -4.03 -0.44 -0.02", "Se -2.16 -1.26 1.56", "Se -2.43 -1.40 -1.74"], "landing_from_below": ["K -0.97 -0.56 -4.41", "W 2.31 -0.58 -0.15", "W -5.75 2.39 0.02", "Se -3.97 1.46 1.62", "Se -4.14 1.45 -1.70", "W -0.62 -0.36 -0.26", "Se 0.83 -1.50 -1.94", "W -2.38 2.38 -0.14", "Se -0.88 1.46 -1.94", "W -4.12 5.23 0.01", "Se -2.42 4.20 1.62", "Se -2.51 4.32 -1.72", "W 0.65 2.29 -0.15", "Se 2.14 1.24 1.58", "Se 2.44 1.41 -1.72", "W -0.83 5.21 -0.04", "Se 0.74 4.13 1.60", "Se 0.84 4.28 -1.71", "W 4.03 2.33 0.04", "W -2.39 -3.28 -0.02", "Se -0.72 -4.17 1.62", "W 0.87 -3.25 -0.14", "W -4.04 -0.43 -0.02", "Se -2.15 -1.24 1.54", "Se -2.43 -1.40 -1.71"], "top_of_the_path": ["K -1.86 2.01 -1.41", "W 2.57 -0.69 -0.30", "W -6.18 2.14 0.09", "Se -4.22 1.35 1.63", "Se -4.57 1.35 -1.70", "W -0.27 -0.51 -0.60", "Se 1.19 -1.74 -2.13", "W -3.87 3.19 -0.01", "Se 0.14 0.91 -2.71", "W -4.12 5.72 0.10", "Se -2.48 4.42 1.65", "Se -2.64 4.72 -1.70", "W 1.07 1.97 -0.51", "Se 2.28 1.10 1.46", "Se 2.90 1.23 -1.93", "W -0.84 5.32 -0.05", "Se 0.66 3.83 1.36", "Se 0.75 4.22 -1.79", "W 4.15 2.25 0.02", "W -2.34 -3.15 -0.07", "Se -0.70 -4.01 1.61", "W 0.98 -3.24 -0.16", "W -4.14 -0.53 -0.07", "Se -1.94 -0.99 1.29", "Se -2.39 -1.32 -1.87"]}, "run_times": ["relaxation with r²SCAN+rVV10 in our DFT code (3 atoms): 8 s on 8 vCPUs (AMD EPYC).", "starting structures, relaxed by the learned potential PET-MAD-S 1.6 (79 atoms): 58 s on 4 vCPUs (AMD EPYC).", "r²SCAN+rVV10 relaxations in our DFT code, with searches for lower electronic states, 26 runs (79 to 80 atoms): 139 to 654 s each on 16 vCPUs (AMD EPYC, AMD EPYC 9755, Intel Xeon).", "a search for resting places and paths, by the learned potential PET-MAD-S 1.6 (80 atoms): 1,156 s on 8 vCPUs (AMD EPYC).", "r²SCAN+rVV10 climbing elastic band in our DFT code, with a search for lower electronic states at its top, 2 runs (80 atoms): 2,536 to 5,142 s each on 16 vCPUs (AMD EPYC, Intel Xeon).", "single points in our DFT code, with searches for lower electronic states, by r²SCAN+rVV10, rev-vdW-DF2, RPBE, 5 runs (1 to 80 atoms): 61 to 5,150 s each on 16 vCPUs (AMD EPYC, Intel Xeon).", "HSE06+rVV10 single point in our DFT code, started from r²SCAN+rVV10's, with searches for lower electronic states, 3 runs (80 atoms): 49 to 64 s each on one H100.", "single points in our DFT code, with searches for lower electronic states, by r²SCAN+rVV10 (79 atoms): 558 s on 16 vCPUs (Intel Xeon).", "HSE06+rVV10 single point in our DFT code, started from r²SCAN+rVV10's, with searches for lower electronic states, 2 runs (1 to 79 atoms): 13 to 45 s each on one H200.", "r²SCAN+rVV10 relaxation of the solid metal in our DFT code (1 atoms): 17 s on 8 vCPUs (AMD EPYC)."]}